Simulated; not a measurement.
{"material": "amorphous SiO₂/largely crystalline HfO₂ with an oxide layer of Cs, at 3.6×10¹⁴ cations/cm²", "family": "thinner and thicker dipole layers between amorphous silica and largely crystalline hafnia", "design": {"dopant": "Cs", "codopant": null, "share": 50, "cations": 4}, "added_cations_1e14_per_cm2": {"Cs": 3.63}, "method": "Learned potentials made this structure. NEP89 quenched the two films, and PET-MAD relaxed them, and then, with every mass set to 25 u, melted the middle of the stack at 5000 K, held it at 3200 K for 4.5 ps, cooled it to 1400 K in 9 ps and then to 100 K, and relaxed it. r²SCAN at 500 eV (PAW, Γ point, dipole correction) then relaxed it for up to 12 steps, towards 0.12 eV/Å. Atoms tagged 0 stayed where the potentials put them, and those tagged 2 moved as one body. The undoped stacks' and crystalline oxides' values were calculated beforehand in the DFT code, with the same PAW files. A threshold shift is the vacuum step of a blank, which is the same stack with a layer of HfO₂, less this stack's. The blank's layer has as many cations as this one. What HSE06 adds to the blank is taken from a blank with eight. No cell was tested for whether bonds still join the silica to the hafnia.", "check_against_measurements": "At this dose the method failed its check. With La, Al and Y, mean shifts from the blank were 0.165 V off, where predicting no shift gives 0.166, though the three came out in the measured order. From the stack with no layer, which wasn't the check's zero, they were 0.05 V off. The measured values were interpolated or scaled from other doses, and the other elements and quantities are unchecked at this one. No measured shift was compared for Cs.", "limits": "There is no silicon channel, gate metal or fixed charge, and the layer was put at the interface by hand. The potentials have no explicit long-range electrostatics. PET-MAD's energies favour large dipoles more than r²SCAN's do, so it probably exaggerates differences between layers. The slab's free faces can set its gap. The melt's height is fixed by an assumed volume for each oxide, which the added thickness mostly repeats.", "note": "This is one small glass. Its step scatters from glass to glass by 0.6 to 1.2 V, depending on the layer, so only the mean of many is a prediction. A state's shares are as the DFT code divides it among the atoms, and another division would give other shares.", "zero_of_the_shifts": "The blank only adds HfO₂ to HfO₂, which should shift nothing, yet its vacuum step lies 0.21 ± 0.05 V from that of the stack with no layer, for an unknown cause. So the zero of these shifts is unsure by about that much, and those from the blank were mostly more negative than the measured ones.", "threshold_shift_of_all_cells_V": {"mean": -1.535, "standard_error": 0.116, "cells": 126, "mean_from_the_stack_with_no_layer": -1.317}, "r2SCAN": {"vacuum_step_hafnia_less_silica_eV": 0.507, "slab_gap_eV": 3.473, "highest_filled_state_shares": {"O": 0.94, "Si": 0.0, "Hf": 0.05, "Cs": 0.01}, "lowest_empty_state_shares": {"O": 0.71, "Si": 0.24, "Hf": 0.0, "Cs": 0.04}, "threshold_shift_V": -2.463, "largest_force_left_eV_per_angstrom": 0.06, "dopants": {"Cs": {"effective_coordination_number": 6.9, "oxygen_bond_angstrom": 3.194, "share_of_its_oxygens_on_Si": 0.63, "share_of_its_oxygens_on_Hf": 0.41}}, "Si_O_Si_bridges": 47, "oxygens_on_one_Si": 3, "O_O_bonds": 0}, "structure_from_the_learned_potentials": {"cell_angstrom": [10.5, 10.5, 29.0], "elements": "O O O O O Si O Si O O O O Si O Si O Si O Si O O O O Si O Si Si Si O Si O O O Si O Si Si O Si Si O O Si O O Si O Si O O O O O O O Si Si O O O O Si O O O O O O Si O O Si O O O O Hf O Hf Hf Hf Hf O O O O O O O Hf O O O O O O Hf O Hf Hf O O O O O O Hf O O O O Hf O Hf O O O Hf O Hf O O O O Hf O O O O O Hf Hf Hf O O Hf Hf O O Hf O Hf Hf Hf O Cs Cs Cs Cs O", "tags": "111010001010100110011111111010010001111111010010001100111010000001000010112111222221212221211121221211112122112121212222221122122212111112112112111111", "positions_angstrom": [[4.152, 1.826, 10.579], [2.085, 7.82, 10.065], [6.066, 5.604, 11.758], [7.817, 4.798, 8.204], [0.05, 4.086, 12.318], [1.522, 1.25, 6.453], [5.402, 3.393, 7.947], [4.64, 0.647, 6.584], [6.414, 0.094, 13.268], [2.52, 8.545, 5.633], [4.271, 4.678, 9.965], [1.077, 5.396, 6.934], [4.557, 0.456, 9.725], [9.558, 6.74, 8.165], [8.636, 4.002, 7.047], [9.522, 0.919, 9.527], [3.718, 7.89, 12.619], [3.071, 0.876, 6.339], [10.462, 2.067, 8.806], [4.802, 8.94, 12.11], [2.187, 8.507, 12.548], [7.616, 6.74, 9.996], [4.271, 1.522, 13.253], [9.945, 5.465, 11.681], [10.122, 1.403, 11.98], [1.151, 8.159, 11.352], [6.418, 9.646, 11.904], [1.106, 8.886, 6.35], [8.516, 5.867, 12.359], [4.436, 5.568, 5.952], [0.708, 10.421, 5.89], [0.644, 2.874, 10.039], [4.964, 9.688, 5.95], [10.241, 6.297, 6.745], [1.336, 2.779, 5.847], [5.262, 0.707, 14.272], [4.515, 5.218, 11.463], [8.079, 10.268, 11.458], [3.674, 2.368, 12.061], [9.547, 0.152, 11.019], [3.623, 6.494, 11.735], [9.566, 5.026, 10.162], [2.011, 4.146, 6.48], [0.105, 9.39, 11.079], [1.316, 8.785, 7.977], [4.153, 4.334, 8.431], [2.065, 2.407, 12.209], [5.995, 3.208, 6.422], [0.04, 7.7, 5.967], [4.352, 5.691, 7.572], [0.388, 6.761, 11.743], [2.509, 7.731, 16.578], [7.597, 3.036, 6.317], [9.241, 5.176, 6.078], [3.179, 10.104, 9.657], [0.59, 2.671, 11.64], [7.294, 6.664, 11.591], [9.753, 3.099, 7.788], [7.101, 8.124, 12.158], [5.626, 4.54, 5.558], [3.855, 8.33, 7.872], [4.02, 8.399, 6.242], [4.667, 7.1, 5.506], [5.421, 1.825, 5.818], [1.115, 1.322, 7.998], [5.857, 10.373, 10.48], [2.792, 3.655, 7.833], [5.012, 0.698, 8.168], [2.661, 8.774, 8.894], [3.067, 4.83, 5.438], [4.214, 3.891, 12.338], [8.626, 5.834, 9.133], [3.99, 5.853, 18.068], [7.534, 5.297, 17.87], [2.269, 1.92, 23.561], [7.066, 0.056, 17.61], [6.01, 6.659, 18.304], [5.479, 8.296, 19.321], [7.519, 8.318, 23.134], [2.267, 5.732, 22.039], [0.518, 8.319, 23.137], [0.519, 3.068, 23.136], [7.519, 6.845, 21.746], [9.228, 10.344, 19.818], [0.518, 9.57, 21.552], [0.963, 0.182, 17.743], [0.519, 1.597, 21.746], [5.77, 7.173, 23.56], [0.519, 4.32, 21.554], [4.166, 8.279, 15.755], [9.266, 9.612, 23.507], [5.717, 7.378, 16.472], [3.983, 0.186, 17.758], [9.263, 6.659, 15.946], [9.267, 1.92, 23.56], [3.99, 2.841, 17.859], [4.019, 8.318, 23.137], [7.517, 1.595, 21.746], [5.636, 1.439, 17.479], [5.768, 5.732, 22.038], [2.266, 5.498, 19.907], [6.484, 2.782, 18.614], [5.764, 5.272, 19.902], [0.586, 5.484, 17.874], [2.268, 7.171, 23.562], [0.168, 7.964, 18.386], [5.767, 0.482, 22.036], [9.268, 7.171, 23.562], [5.723, 0.325, 19.93], [2.441, 8.378, 19.492], [4.016, 4.318, 21.555], [4.025, 9.646, 19.496], [7.518, 9.569, 21.55], [2.046, 6.845, 18.298], [4.016, 9.568, 21.553], [5.828, 1.68, 15.44], [2.266, 9.613, 23.51], [2.268, 0.483, 22.037], [0.519, 6.846, 21.747], [9.268, 0.483, 22.035], [5.768, 1.922, 23.561], [5.768, 4.364, 23.512], [7.814, 7.843, 18.523], [9.313, 5.48, 19.88], [7.518, 3.067, 23.137], [4.018, 1.596, 21.747], [2.281, 2.989, 19.792], [4.018, 6.844, 21.75], [7.516, 4.319, 21.553], [2.265, 4.363, 23.513], [7.743, 4.016, 19.484], [9.268, 5.732, 22.037], [7.379, 9.638, 19.318], [0.974, 2.956, 17.604], [9.34, 2.91, 19.436], [2.286, 1.672, 18.222], [3.908, 4.268, 19.375], [9.268, 4.361, 23.51], [2.302, 0.376, 19.939], [0.602, 9.649, 19.332], [5.769, 9.613, 23.51], [0.499, 3.998, 19.326], [9.275, 6.542, 17.815], [4.018, 3.067, 23.138], [4.003, 7.289, 14.084], [6.992, 4.988, 15.005], [7.167, 2.7, 10.716], [1.375, 4.825, 15.19], [9.424, 9.687, 15.679], [4.391, 10.054, 14.958]]}, "structure_after_r2SCAN": {"cell_angstrom": [10.5, 10.5, 29.0], "elements": "O O O O O Si O Si O O O O Si O Si O Si O Si O O O O Si O Si Si Si O Si O O O Si O Si Si O Si Si O O Si O O Si O Si O O O O O O O Si Si O O O O Si O O O O O O Si O O Si O O O O Hf O Hf Hf Hf Hf O O O O O O O Hf O O O O O O Hf O Hf Hf O O O O O O Hf O O O O Hf O Hf O O O Hf O Hf O O O O Hf O O O O O Hf Hf Hf O O Hf Hf O O Hf O Hf Hf Hf O Cs Cs Cs Cs O", "tags": "111010001010100110011111111010010001111111010010001100111010000001000010112111222221212221211121221211112122112121212222221122122212111112112112111111", "positions_angstrom": [[4.207, 1.769, 10.638], [2.111, 7.809, 10.062], [6.055, 5.586, 11.713], [7.817, 4.798, 8.204], [0.066, 4.061, 12.294], [1.522, 1.25, 6.453], [5.402, 3.393, 7.947], [4.64, 0.647, 6.584], [6.355, 0.029, 13.22], [2.52, 8.545, 5.633], [4.214, 4.677, 9.966], [1.077, 5.396, 6.934], [4.578, 0.427, 9.732], [9.558, 6.74, 8.165], [8.636, 4.002, 7.047], [9.535, 0.911, 9.519], [3.735, 7.836, 12.718], [3.071, 0.876, 6.339], [10.462, 2.067, 8.806], [4.804, 8.823, 12.042], [2.206, 8.475, 12.574], [7.628, 6.742, 9.996], [4.282, 1.531, 13.352], [9.956, 5.449, 11.674], [10.146, 1.385, 11.956], [1.189, 8.139, 11.367], [6.387, 9.56, 11.888], [1.106, 8.886, 6.35], [8.515, 5.816, 12.345], [4.436, 5.568, 5.952], [0.708, 10.421, 5.89], [0.668, 2.867, 10.026], [4.964, 9.688, 5.95], [10.241, 6.297, 6.745], [1.336, 2.779, 5.847], [5.188, 0.51, 14.288], [4.495, 5.196, 11.474], [8.101, 10.23, 11.442], [3.706, 2.321, 12.109], [9.567, 0.12, 11.007], [3.582, 6.434, 11.816], [9.581, 5.025, 10.148], [2.011, 4.146, 6.48], [0.146, 9.374, 11.075], [1.316, 8.785, 7.977], [4.153, 4.334, 8.431], [2.09, 2.379, 12.2], [5.995, 3.208, 6.422], [0.04, 7.7, 5.967], [4.352, 5.691, 7.572], [0.388, 6.751, 11.729], [2.537, 7.207, 16.574], [7.597, 3.036, 6.317], [9.241, 5.176, 6.078], [3.174, 10.115, 9.632], [0.618, 2.649, 11.625], [7.297, 6.63, 11.59], [9.753, 3.099, 7.788], [7.131, 8.083, 12.179], [5.626, 4.54, 5.558], [3.855, 8.33, 7.872], [4.02, 8.399, 6.242], [4.667, 7.1, 5.506], [5.421, 1.825, 5.818], [1.115, 1.322, 7.998], [5.87, 10.283, 10.442], [2.792, 3.655, 7.833], [5.012, 0.698, 8.168], [2.661, 8.774, 8.894], [3.067, 4.83, 5.438], [4.259, 3.844, 12.332], [8.626, 5.834, 9.133], [4.005, 5.213, 18.029], [7.504, 4.774, 17.833], [2.286, 1.341, 23.541], [7.164, -0.509, 17.604], [5.99, 6.133, 18.295], [5.546, 7.683, 19.465], [7.536, 7.739, 23.114], [2.284, 5.152, 22.019], [0.535, 7.74, 23.117], [0.536, 2.488, 23.116], [7.536, 6.266, 21.726], [9.263, 9.743, 19.796], [0.535, 8.99, 21.532], [0.994, -0.434, 17.717], [0.536, 1.017, 21.727], [5.786, 6.594, 23.54], [0.536, 3.74, 21.534], [4.099, 8.181, 15.966], [9.283, 9.033, 23.488], [5.574, 7.089, 16.59], [4.102, -0.7, 17.581], [9.266, 6.1, 15.912], [9.284, 1.341, 23.54], [4.007, 2.121, 17.917], [4.036, 7.738, 23.118], [7.534, 1.016, 21.726], [5.699, 0.831, 17.563], [5.785, 5.152, 22.018], [2.29, 4.913, 19.877], [6.484, 2.238, 18.64], [5.766, 4.713, 19.882], [0.596, 4.916, 17.841], [2.285, 6.592, 23.543], [0.188, 7.383, 18.367], [5.784, -0.097, 22.016], [9.285, 6.592, 23.542], [5.706, -0.224, 19.838], [2.466, 7.763, 19.483], [4.033, 3.738, 21.535], [4.054, 9.007, 19.49], [7.535, 8.989, 21.531], [2.066, 6.261, 18.26], [4.033, 8.988, 21.533], [5.831, 1.281, 15.555], [2.283, 9.034, 23.491], [2.284, -0.097, 22.017], [0.536, 6.267, 21.728], [9.285, -0.096, 22.015], [5.785, 1.343, 23.541], [5.784, 3.784, 23.493], [7.828, 7.292, 18.475], [9.325, 4.931, 19.838], [7.535, 2.488, 23.117], [4.035, 1.016, 21.728], [2.253, 2.405, 19.778], [4.035, 6.265, 21.73], [7.533, 3.739, 21.534], [2.282, 3.783, 23.494], [7.737, 3.496, 19.466], [9.285, 5.153, 22.018], [7.413, 9.05, 19.318], [0.985, 2.395, 17.576], [9.333, 2.377, 19.395], [2.248, 1.104, 18.201], [3.92, 3.669, 19.373], [9.285, 3.782, 23.49], [2.36, -0.22, 19.894], [0.635, 9.046, 19.326], [5.786, 9.034, 23.49], [0.493, 3.449, 19.318], [9.282, 5.98, 17.788], [4.035, 2.488, 23.118], [4.059, 7.262, 14.165], [6.867, 4.754, 14.954], [7.21, 2.612, 11.11], [1.429, 4.389, 15.175], [9.421, 9.158, 15.695], [4.237, 9.841, 14.788]]}, "run_times": ["melt and quench of 2 cells with the learned potential PET-MAD, 64 runs (150 atoms): 2,106 to 4,467 s each on 4 vCPUs (AMD EPYC, Intel Xeon).", "r²SCAN relaxation, 127 runs (150 atoms): 109 to 1,030 s each on 16 vCPUs (AMD EPYC, Intel Xeon).", "HSE06 single point, 4 runs (150 atoms): 405 to 669 s each on 16 vCPUs (AMD EPYC, Intel Xeon)."]}